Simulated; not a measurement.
{"formula": "Ca5(PO4)3F", "space_group": "P6_3/m", "property": "a first look at the mean thermal expansion and, from orthorhombic up, each axis's", "method": {"name": "quasi-harmonic phonons in a learned potential, starting from the crystal as relaxed in r²SCAN", "program": "the learned potential PET-MAD", "settings": {"potential": "PET-MAD"}, "run_in": "PET-MAD", "by_quantity": ["bulk modulus: PET-MAD, Reuss's bound at 300 K, on a structure that the potential relaxed and DFT didn't", "Grüneisen parameter: PET-MAD, quasi-harmonic to first order, on a structure that the potential relaxed and DFT didn't, at 300 K", "heat capacity: PET-MAD, quasi-harmonic to first order, at constant pressure, on a structure that the potential relaxed and DFT didn't, at 300 K", "linear thermal expansion: PET-MAD, quasi-harmonic to first order, on a structure that the potential relaxed and DFT didn't, at 300 K; a mean over directions", "mean linear thermal expansion: PET-MAD, quasi-harmonic to first order, on a structure that the potential relaxed and DFT didn't; a mean over directions"], "in_general": "The potential, not DFT, relaxes the crystal, whose phonons are calculated with it pulled and pushed. Grüneisen's relation gives the expansion, at the volume of 0 K. A potential's phonons can change erratically with strain. Which axis expands most is often wrong. The potential gives the forces and stresses. Our own scripts relax the crystal and take its compliance and force constants by finite differences, phonopy interpolates those, and the scripts sum over the modes.", "caveats": ["This first-order formula was chosen here over the full quasi-harmonic one because it matched measured expansions better, and this crystal may have been among those compared."]}, "caution": "Some of these results are doubtful; see the notes after them.", "values": {"mean_linear_thermal_expansion_at_300_K_by_a_learned_potential_in_10⁻⁶/K": 10.9, "mean_linear_thermal_expansion_from_300_to_1000_K_by_a_learned_potential_in_10⁻⁶/K": 12.5, "mean_Grüneisen_parameter_at_300_K_by_a_learned_potential": 1.25, "thermal_pressure_coefficient_at_300_K_by_a_learned_potential_in_MPa/K": 2.93, "Reuss_bulk_modulus_at_300_K_by_a_learned_potential_in_GPa": "86.8 (and 93.4 at 0 K without vibrations)", "heat_capacity_at_constant_pressure_at_300_K_by_a_learned_potential_in_J/(K·mol_of_atoms)": 17.9, "thermal_expansion_along_a_at_300_K_by_a_learned_potential_in_10⁻⁶/K": 12.2, "thermal_expansion_along_b_at_300_K_by_a_learned_potential_in_10⁻⁶/K": 12.2, "thermal_expansion_along_c_at_300_K_by_a_learned_potential_in_10⁻⁶/K": 8.5}, "structure": {"cell": {"a": 9.365, "c": 6.869}, "sites": [["Ca", "4f", "1/3", "2/3", 0.0009], ["Ca", "6h", 0.0053, 0.2478, 0.25], ["P", "6h", 0.3986, 0.3686, 0.25], ["O", "6h", 0.1576, 0.6727, 0.25], ["O", "6h", 0.5333, 0.1225, 0.25], ["O", "12i", 0.0856, 0.3415, 0.5696], ["F", "2a", 0, 0, 0.25]], "relaxed_in": "r²SCAN", "starting_structure": "a measured one from the Crystallography Open Database"}, "notes_on_the_results": {"notes": ["Thermal expansion, quasi-harmonic to first order, in the learned potential PET-MAD, which learned r²SCAN. The potential itself relaxed the crystal, to 12.40 Å³ per atom, and every value here is for that structure, which DFT didn't relax. The phonons are on a dense mesh, with the crystal pulled and pushed a little. The axes are those of its cell in P6_3/m, with a = 9.36 and c = 6.87 Å. The values along them are very unsure: the length of our pulls alone can part two equivalent directions by 10 × 10⁻⁶/K, as it did when hcp Zr was treated as orthorhombic. It leaves out electrons, spins, defects, melting and other changes of phase, and any anharmonicity beyond the modes' shift with strain.", "At 300 K the mean linear coefficient is 10.9 × 10⁻⁶/K: 12.2 across c and 8.5 along c. The mean coefficient is 5.3 at 100 K, 9.3 at 200 K, 11.8 at 400 K, 12.3 at 500 K, 12.8 at 700 K, 13.1 at 1000 K and 13.3 at 1300 K, and averages 12.5 from 300 to 1000 K. The modes and the stiffness are kept as at 0 K, so a real crystal's coefficient usually rises further when hot.", "At 300 K the coefficient is the mean Grüneisen parameter, 1.25, times the heat capacity, 2.35 J/(K cm³), over three times the bulk modulus, 89.4 GPa by Reuss's bound, all at the volume that zero-point motion gives at 0 K. The first two multiply to the thermal pressure coefficient, by which the pressure rises at fixed volume: 2.93 MPa/K.", "The lowest third of the modes, at 149 cm⁻¹ on average and with 44% of their kinetic energy on O, have a Grüneisen parameter of 1.29, and add 5.1 × 10⁻⁶/K to the mean coefficient. For the middle third (314 cm⁻¹, 56% on O) those are 1.55 and 5.3, and for the highest (816 cm⁻¹, 71% on O) 0.42 and 0.6.", "If the cell were held, the thermal pressure would grow by 2.89 across c and 3.08 along c, in MPa/K. The compliances that turn that into strain, at the volume of 0 K, are S₁₁ + S₁₂ = 6.85, S₁₃ = −2.47 and S₃₃ = 7.38 per TPa.", "Zero-point motion changes the static crystal's volume by +0.93%, and warming to 300 K by a further +0.60%. That takes the bulk modulus from the static crystal's 93.4 GPa to 86.8. The heat capacity at 300 K is 17.7 J/(K·mol of atoms) at constant volume, and 17.9 at constant pressure."], "on_the_method": {"caveats": ["The phonons are on a dense mesh, with the crystal pulled and pushed a little. The axes are those of its cell in P6_3/m, with a = 9.36 and c = 6.87 Å. The values along them are very unsure: the length of our pulls alone can part two equivalent directions by 10 × 10⁻⁶/K, as it did when hcp Zr was treated as orthorhombic. It leaves out electrons, spins, defects, melting and other changes of phase, and any anharmonicity beyond the modes' shift with strain."]}}, "run_times": {"this_calculation": ["The learned potential PET-MAD, relaxation (42 atoms): 15 s on 4 vCPUs (Intel Xeon).", "The learned potential PET-MAD, relaxation, and quasi-harmonic phonons in supercells (42-atom unit cell): 6.8 min on 16 vCPUs (AMD EPYC).", "Together these used 1.8 vCPU-hours."]}}